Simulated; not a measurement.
{"formula": "Y5ScAl4", "space_group": "P4/mmm", "property": "Bader charges", "method": {"name": "r²SCAN, with Bader's analysis of the density", "program": "our DFT code", "known_error": "In our tests on over 100 crystals, our DFT code's and VASP's mean charges of an element differed by 0.01 e in the median, and by about 0.3 e at most, in perchlorates, where our DFT code's match a calculation with all the electrons."}, "notes": ["Sites are numbered by element in the order of the structure's list, and are given only where an element's atoms differ by 0.05 e or more.", "A Bader charge is not an oxidation state: in a salt it's usually smaller, and in an alloy it also counts how the atoms share the space.", "Our own script averages the atoms' charges, and gives any maximum of the density on a bond between two like atoms of a non-metal or metalloid to those atoms.", "Electrons between the atoms, as in an electride, count as an atom's unless the density has a maximum there.", "The remaining notes are on the crystal's structure and ground state.", "r²SCAN can give a metal moments that are too large, or that the real one lacks, and can choose the wrong order."], "caution": "Some of these results are doubtful; see the notes after them.", "structure": {"cell": {"a": 3.611, "c": 18.934}, "sites": [["Y", "1a", 0, 0, 0], ["Y", "2g", 0, 0, 0.1897], ["Y", "2g", 0, 0, 0.3798], ["Sc", "1d", 0.5, 0.5, 0.5], ["Al", "2h", 0.5, 0.5, 0.0949], ["Al", "2h", 0.5, 0.5, 0.2858]], "relaxed_in": "r²SCAN", "starting_structure": "a calculated one from the Alexandria database"}, "values": {"mean_charges_e": {"Y": 1.21, "Sc": null, "Al": -1.46}, "charges_of_unlike_sites_e": {"Y1": 1.35, "Y2": 1.35, "Y3": 1.01, "Al1": -1.35, "Al2": -1.57}, "mean_basin_volumes_Å3": {"Y": 19.3, "Sc": 26.8, "Al": 30.2}, "electrons_outside_the_atoms_per_formula_unit": null}, "ground_state": {"method": "r²SCAN", "program": "our DFT code", "energy_above_hull_meV_per_atom": 58, "magnetic_order": "ferromagnetic", "kind_of_order_is_decided_in_this_method": false}, "notes_on_the_results": {"notes": ["The density has maxima away from the nuclei, whose 0.27 electrons per formula unit belong to no atom.", "Some are so faint that a small change of the density could remove them. Sc has +0.05 e with them and about −0.08 without, so its charge is not settled.", "The remaining notes are on the crystal's structure and ground state.", "The magnetic order is undecided, since the lowest states are too close to rank with confidence."]}, "run_times": {"this_property": ["Our DFT code, r²SCAN single point with Bader charges (10 atoms, 392 k-points, spin-polarised): 47 s on 16 vCPUs (AMD EPYC)."]}}